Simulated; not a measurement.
{"formula": "Zn4B2S6O25", "space_group": "P-3", "property": "infrared spectrum", "method": {"name": "r²SCAN, from the harmonic vibrations at Γ and the Born charges", "program": "dft", "known_error": "In our tests of r²SCAN on 200 measured infrared and Raman lines of 41 crystals, half of the frequencies were within 1.6% and nine in ten within 7%, soft ones worst, but no intensity was compared with a measurement."}, "notes": ["By symmetry, the optical modes are 18Ag + 18Eg, seen in Raman spectra alone; and 18Au + 18Eu, seen in infrared spectra alone.", "Only a few kinds of bond are examined in naming a mode's motion, so it may also stretch others.", "The lines are at their harmonic, transverse frequencies. Stability away from Γ wasn't calculated. Intensities are areas, averaged over directions and for a mole of the formula as it's written. A relative one has the largest as 100, and is null where symmetry forbids the line. Brackets give the direction of the field that is absorbed. Only the main shares of the kinetic energy are given.", "The remaining notes are on the crystal's structure and ground state.", "The gap in r²SCAN is typically 20 to 30% too narrow, by our tests."], "structure": {"cell": {"a": 8.004, "c": 7.501}, "sites": [["Zn", "2d", "1/3", "2/3", 0.0418], ["Zn", "2d", "1/3", "2/3", 0.4501], ["B", "2c", 0, 0, 0.1797], ["S", "6g", 0.0402, 0.3514, 0.7479], ["O", "1a", 0, 0, 0], ["O", "6g", 0.0596, 0.8664, 0.2613], ["O", "6g", 0.1187, 0.6035, 0.2466], ["O", "6g", 0.1571, 0.4187, 0.9096], ["O", "6g", 0.1524, 0.4268, 0.5854]], "relaxed_in": "r²SCAN", "starting_structure": "a calculated one from the Open Quantum Materials Database"}, "values": {"infrared_active_lines": 36, "strongest_line_cm-1": 1151, "its_intensity_km_per_mol": 5019, "total_intensity_km_per_mol": 28454, "highest_polar_longitudinal_frequency_cm-1": 1477, "lines": [{"frequency_cm-1": 74, "symmetry": "Eu (⊥ c)", "relative_intensity": 0, "raman_active": false, "kinetic_energy": "O 58%, Zn 24%, S 17%", "motion": "bends B₂S₆O₂₅ groups"}, {"frequency_cm-1": 80, "symmetry": "Ag", "relative_intensity": null, "raman_active": true, "kinetic_energy": "O 71%, Zn 26%", "motion": "bends B₂S₆O₂₅ groups"}, {"frequency_cm-1": 90, "symmetry": "Eg", "relative_intensity": null, "raman_active": true, "kinetic_energy": "O 70%, Zn 18%"}, {"frequency_cm-1": 99, "symmetry": "Eu (⊥ c)", "relative_intensity": 0, "raman_active": false, "kinetic_energy": "O 68%, Zn 25%", "motion": "bends B₂S₆O₂₅ groups"}, {"frequency_cm-1": 106, "symmetry": "Eg", "relative_intensity": null, "raman_active": true, "kinetic_energy": "O 60%, Zn 24%, S 16%", "motion": "bends B₂S₆O₂₅ groups"}, {"frequency_cm-1": 127, "symmetry": "Eg", "relative_intensity": null, "raman_active": true, "kinetic_energy": "Zn 66%, O 24%"}, {"frequency_cm-1": 135, "symmetry": "Ag", "relative_intensity": null, "raman_active": true, "kinetic_energy": "Zn 60%, O 37%"}, {"frequency_cm-1": 137, "symmetry": "Au (∥ c)", "relative_intensity": 8, "raman_active": false, "kinetic_energy": "O 53%, Zn 43%"}, {"frequency_cm-1": 145, "symmetry": "Ag", "relative_intensity": null, "raman_active": true, "kinetic_energy": "Zn 55%, O 29%, S 17%"}, {"frequency_cm-1": 146, "symmetry": "Eg", "relative_intensity": null, "raman_active": true, "kinetic_energy": "O 50%, Zn 34%, S 16%", "motion": "bends B₂S₆O₂₅ groups"}, {"frequency_cm-1": 156, "symmetry": "Eu (⊥ c)", "relative_intensity": 7, "raman_active": false, "kinetic_energy": "O 55%, Zn 38%", "motion": "bends B₂S₆O₂₅ groups"}, {"frequency_cm-1": 168, "symmetry": "Eg", "relative_intensity": null, "raman_active": true, "kinetic_energy": "O 82%", "motion": "bends B₂S₆O₂₅ groups"}, {"frequency_cm-1": 169, "symmetry": "Au (∥ c)", "relative_intensity": 0, "raman_active": false, "kinetic_energy": "O 57%, Zn 29%", "motion": "bends B₂S₆O₂₅ groups"}, {"frequency_cm-1": 170, "symmetry": "Eu (⊥ c)", "relative_intensity": 10, "raman_active": false, "kinetic_energy": "O 66%, Zn 26%", "motion": "bends B₂S₆O₂₅ groups"}, {"frequency_cm-1": 191, "symmetry": "Ag", "relative_intensity": null, "raman_active": true, "kinetic_energy": "O 68%, Zn 19%"}, {"frequency_cm-1": 192, "symmetry": "Eu (⊥ c)", "relative_intensity": 11, "raman_active": false, "kinetic_energy": "O 50%, Zn 37%"}, {"frequency_cm-1": 200, "symmetry": "Au (∥ c)", "relative_intensity": 3, "raman_active": false, "kinetic_energy": "O 68%, Zn 21%", "motion": "bends B₂S₆O₂₅ groups"}, {"frequency_cm-1": 204, "symmetry": "Eg", "relative_intensity": null, "raman_active": true, "kinetic_energy": "O 60%, Zn 26%", "motion": "bends B₂S₆O₂₅ groups"}, {"frequency_cm-1": 209, "symmetry": "Eu (⊥ c)", "relative_intensity": 0, "raman_active": false, "kinetic_energy": "O 84%", "motion": "bends B₂S₆O₂₅ groups"}, {"frequency_cm-1": 213, "symmetry": "Au (∥ c)", "relative_intensity": 2, "raman_active": false, "kinetic_energy": "O 85%", "motion": "bends B₂S₆O₂₅ groups"}, {"frequency_cm-1": 215, "symmetry": "Au (∥ c)", "relative_intensity": 0, "raman_active": false, "kinetic_energy": "O 51%, Zn 32%, S 16%", "motion": "bends B₂S₆O₂₅ groups"}, {"frequency_cm-1": 216, "symmetry": "Ag", "relative_intensity": null, "raman_active": true, "kinetic_energy": "O 67%, S 19%", "motion": "bends B₂S₆O₂₅ groups"}, {"frequency_cm-1": 257, "symmetry": "Ag", "relative_intensity": null, "raman_active": true, "kinetic_energy": "O 56%, S 24%, Zn 20%", "motion": "bends B₂S₆O₂₅ groups"}, {"frequency_cm-1": 266, "symmetry": "Au (∥ c)", "relative_intensity": 0, "raman_active": false, "kinetic_energy": "O 49%, Zn 35%, S 16%", "motion": "bends B₂S₆O₂₅ groups"}, {"frequency_cm-1": 284, "symmetry": "Ag", "relative_intensity": null, "raman_active": true, "kinetic_energy": "O 87%", "motion": "bends B₂S₆O₂₅ groups"}, {"frequency_cm-1": 287, "symmetry": "Eg", "relative_intensity": null, "raman_active": true, "kinetic_energy": "O 71%, Zn 16%", "motion": "bends B₂S₆O₂₅ groups"}, {"frequency_cm-1": 300, "symmetry": "Au (∥ c)", "relative_intensity": 0, "raman_active": false, "kinetic_energy": "O 89%", "motion": "bends B₂S₆O₂₅ groups"}, {"frequency_cm-1": 310, "symmetry": "Eu (⊥ c)", "relative_intensity": 6, "raman_active": false, "kinetic_energy": "O 80%", "motion": "bends B₂S₆O₂₅ groups"}, {"frequency_cm-1": 335, "symmetry": "Eg", "relative_intensity": null, "raman_active": true, "kinetic_energy": "O 84%", "motion": "bends B₂S₆O₂₅ groups"}, {"frequency_cm-1": 345, "symmetry": "Ag", "relative_intensity": null, "raman_active": true, "kinetic_energy": "O 89%", "motion": "bends B₂S₆O₂₅ groups"}, {"frequency_cm-1": 367, "symmetry": "Eu (⊥ c)", "relative_intensity": 0, "raman_active": false, "kinetic_energy": "O 92%", "motion": "bends B₂S₆O₂₅ groups"}, {"frequency_cm-1": 432, "symmetry": "Au (∥ c)", "relative_intensity": 5, "raman_active": false, "kinetic_energy": "O 85%", "motion": "bends B₂S₆O₂₅ groups"}, {"frequency_cm-1": 442, "symmetry": "Eu (⊥ c)", "relative_intensity": 2, "raman_active": false, "kinetic_energy": "O 97%", "motion": "bends B₂S₆O₂₅ groups"}, {"frequency_cm-1": 452, "symmetry": "Eg", "relative_intensity": null, "raman_active": true, "kinetic_energy": "O 97%", "motion": "bends B₂S₆O₂₅ groups"}, {"frequency_cm-1": 465, "symmetry": "Au (∥ c)", "relative_intensity": 0, "raman_active": false, "kinetic_energy": "O 95%", "motion": "bends B₂S₆O₂₅ groups"}, {"frequency_cm-1": 467, "symmetry": "Ag", "relative_intensity": null, "raman_active": true, "kinetic_energy": "O 97%", "motion": "bends B₂S₆O₂₅ groups"}, {"frequency_cm-1": 491, "symmetry": "Eg", "relative_intensity": null, "raman_active": true, "kinetic_energy": "O 92%", "motion": "bends B₂S₆O₂₅ groups"}, {"frequency_cm-1": 498, "symmetry": "Eu (⊥ c)", "relative_intensity": 11, "raman_active": false, "kinetic_energy": "O 91%", "motion": "bends B₂S₆O₂₅ groups"}, {"frequency_cm-1": 501, "symmetry": "Ag", "relative_intensity": null, "raman_active": true, "kinetic_energy": "O 96%", "motion": "bends B₂S₆O₂₅ groups"}, {"frequency_cm-1": 545, "symmetry": "Eu (⊥ c)", "relative_intensity": 34, "raman_active": false, "kinetic_energy": "O 58%, S 23%, B 19%", "motion": "bends B₂S₆O₂₅ groups"}, {"frequency_cm-1": 559, "symmetry": "Eg", "relative_intensity": null, "raman_active": true, "kinetic_energy": "O 59%, S 21%, B 18%", "motion": "bends B₂S₆O₂₅ groups"}, {"frequency_cm-1": 566, "symmetry": "Au (∥ c)", "relative_intensity": 0, "raman_active": false, "kinetic_energy": "O 66%, B 18%, S 16%", "motion": "bends B₂S₆O₂₅ groups"}, {"frequency_cm-1": 603, "symmetry": "Au (∥ c)", "relative_intensity": 2, "raman_active": false, "kinetic_energy": "O 73%, S 27%", "motion": "bends B₂S₆O₂₅ groups"}, {"frequency_cm-1": 608, "symmetry": "Eg", "relative_intensity": null, "raman_active": true, "kinetic_energy": "O 75%, S 24%", "motion": "bends B₂S₆O₂₅ groups"}, {"frequency_cm-1": 611, "symmetry": "Ag", "relative_intensity": null, "raman_active": true, "kinetic_energy": "O 74%, S 24%", "motion": "bends B₂S₆O₂₅ groups"}, {"frequency_cm-1": 611, "symmetry": "Eu (⊥ c)", "relative_intensity": 11, "raman_active": false, "kinetic_energy": "O 73%, S 25%", "motion": "bends B₂S₆O₂₅ groups"}, {"frequency_cm-1": 622, "symmetry": "Au (∥ c)", "relative_intensity": 9, "raman_active": false, "kinetic_energy": "O 71%, S 29%", "motion": "bends B₂S₆O₂₅ groups"}, {"frequency_cm-1": 632, "symmetry": "Ag", "relative_intensity": null, "raman_active": true, "kinetic_energy": "O 76%, S 23%", "motion": "bends B₂S₆O₂₅ groups"}, {"frequency_cm-1": 648, "symmetry": "Eg", "relative_intensity": null, "raman_active": true, "kinetic_energy": "O 74%, S 21%", "motion": "bends B₂S₆O₂₅ groups"}, {"frequency_cm-1": 654, "symmetry": "Eu (⊥ c)", "relative_intensity": 5, "raman_active": false, "kinetic_energy": "O 75%, S 19%", "motion": "bends B₂S₆O₂₅ groups"}, {"frequency_cm-1": 673, "symmetry": "Ag", "relative_intensity": null, "raman_active": true, "kinetic_energy": "O 70%, S 27%"}, {"frequency_cm-1": 755, "symmetry": "Au (∥ c)", "relative_intensity": 8, "raman_active": false, "kinetic_energy": "O 66%, B 18%, S 16%"}, {"frequency_cm-1": 812, "symmetry": "Eu (⊥ c)", "relative_intensity": 76, "raman_active": false, "kinetic_energy": "B 50%, O 48%", "motion": "stretches B–O antisymmetrically"}, {"frequency_cm-1": 817, "symmetry": "Eg", "relative_intensity": null, "raman_active": true, "kinetic_energy": "B 56%, O 42%", "motion": "stretches B–O antisymmetrically"}, {"frequency_cm-1": 984, "symmetry": "Eu (⊥ c)", "relative_intensity": 75, "raman_active": false, "kinetic_energy": "O 78%, S 21%", "motion": "stretches S–O"}, {"frequency_cm-1": 991, "symmetry": "Eg", "relative_intensity": null, "raman_active": true, "kinetic_energy": "O 80%, S 20%", "motion": "stretches S–O"}, {"frequency_cm-1": 1031, "symmetry": "Ag", "relative_intensity": null, "raman_active": true, "kinetic_energy": "O 89%", "motion": "stretches S–O symmetrically"}, {"frequency_cm-1": 1040, "symmetry": "Eg", "relative_intensity": null, "raman_active": true, "kinetic_energy": "O 60%, S 33%", "motion": "stretches S–O"}, {"frequency_cm-1": 1042, "symmetry": "Au (∥ c)", "relative_intensity": 8, "raman_active": false, "kinetic_energy": "O 91%", "motion": "stretches S–O"}, {"frequency_cm-1": 1053, "symmetry": "Eu (⊥ c)", "relative_intensity": 42, "raman_active": false, "kinetic_energy": "O 63%, S 27%", "motion": "stretches S–O"}, {"frequency_cm-1": 1065, "symmetry": "Au (∥ c)", "relative_intensity": 3, "raman_active": false, "kinetic_energy": "O 69%, S 29%", "motion": "stretches S–O"}, {"frequency_cm-1": 1124, "symmetry": "Ag", "relative_intensity": null, "raman_active": true, "kinetic_energy": "O 53%, S 37%", "motion": "stretches S–O antisymmetrically"}, {"frequency_cm-1": 1141, "symmetry": "Eg", "relative_intensity": null, "raman_active": true, "kinetic_energy": "O 62%, S 34%", "motion": "stretches S–O"}, {"frequency_cm-1": 1151, "symmetry": "Eu (⊥ c)", "relative_intensity": 100, "raman_active": false, "kinetic_energy": "O 61%, S 37%", "motion": "stretches S–O"}, {"frequency_cm-1": 1180, "symmetry": "Ag", "relative_intensity": null, "raman_active": true, "kinetic_energy": "O 58%, S 34%", "motion": "stretches S–O"}, {"frequency_cm-1": 1198, "symmetry": "Eg", "relative_intensity": null, "raman_active": true, "kinetic_energy": "O 58%, S 42%", "motion": "stretches S–O antisymmetrically"}, {"frequency_cm-1": 1205, "symmetry": "Eu (⊥ c)", "relative_intensity": 3, "raman_active": false, "kinetic_energy": "O 57%, S 43%", "motion": "stretches S–O antisymmetrically"}, {"frequency_cm-1": 1205, "symmetry": "Ag", "relative_intensity": null, "raman_active": true, "kinetic_energy": "B 62%, O 31%", "motion": "stretches B–O"}, {"frequency_cm-1": 1230, "symmetry": "Au (∥ c)", "relative_intensity": 56, "raman_active": false, "kinetic_energy": "O 59%, S 41%", "motion": "stretches S–O antisymmetrically"}, {"frequency_cm-1": 1250, "symmetry": "Au (∥ c)", "relative_intensity": 43, "raman_active": false, "kinetic_energy": "O 61%, S 39%", "motion": "stretches S–O antisymmetrically"}, {"frequency_cm-1": 1294, "symmetry": "Ag", "relative_intensity": null, "raman_active": true, "kinetic_energy": "O 53%, S 41%", "motion": "stretches S–O antisymmetrically"}, {"frequency_cm-1": 1444, "symmetry": "Au (∥ c)", "relative_intensity": 25, "raman_active": false, "kinetic_energy": "O 66%, B 29%", "motion": "stretches B–O antisymmetrically"}]}, "ground_state": {"method": "r²SCAN", "program": "dft", "energy_above_hull_meV_per_atom": 0, "magnetic_order": "none"}, "notes_on_the_results": {"notes": ["The Born charges, as means over directions and each element's atoms, are 2.58 for Zn, 2.94 for B, 3.81 for S and −1.56 for O. A line's dipole needn't follow from the mean Born charges, since their principal values run from −3.16 to −0.84 for O."]}, "run_times": {"this_property": ["r²SCAN DFPT Γ-point phonons, permittivity and Born charges with their ground state (37 atoms, 3×3×3 k-mesh, further k-points of its own for the field's response): 1.9 min on 16 vCPUs (Intel Xeon)."]}}